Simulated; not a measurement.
{"fragment": "CH3", "formula": "CH3", "covered_by": "Al*, 12 in the cell, or 12.8 a nm²", "face": "NiAl(110)", "about": "Part of a network of reactions for the thermal atomic layer deposition of NiAl on itself. The slab was cut from the crystal at rev-vdW-DF2's lattice (a = 2.881 Å), and is 6.2 Å thick, with its lowest 50% of atoms held and Al and Ni outermost. In rev-vdW-DF2 it had the lowest surface energy of 8 endings of 5 low-index faces that aren't polar, each in its smallest cell, at chemical potentials midway between those of the film's equilibria with its two neighbouring solids. In rev-vdW-DF2's tests of this slab with Cl, CO and an adatom, a finer k-mesh than the energies' moved an energy of adsorption by up to 0.02 eV (1.2%), a wider cell (where the site was the same) by 0.01 eV (1.1%), and more held layers by 0.04 eV (2.9%), where the percentages are of those energies' mean size.", "method": "Plane-wave PAW DFT in our DFT code. rev-vdW-DF2 made the structures and vibrations, from starts that learned potentials proposed, and r²SCAN+rVV10, optB88-vdW and RPBE are single points on those structures. optB88-vdW is close kin to rev-vdW-DF2, so their agreement shows little. RPBE has no dispersion, so it binds large fragments too weakly, to the slab and to each other. A star marks what is adsorbed. Energies are electronic, with no zero-point energy unless they say so. PET-MAD ran with D3 dispersion. The slab is Al32Ni32, with its lowest 32 atoms held, in a cell of 0.94 nm² by 25 Å, with a dipole correction. Its k-mesh is 2×2 shifted for structures and 3×3 for energies, which are extrapolated from a Gaussian smearing of 0.2 eV. Each energy had a search for lower electronic states. rev-vdW-DF2's also tested for a magnet, and the other methods have spin only where it found one. In a bond or a structure the slab's atoms are marked (s) and the layer's (l), and z is from the slab's highest atom under the layer alone. Atoms count as bonded within 1.22 times the sum of their covalent radii plus 0.1 Å, and hollows of different stacking aren't told apart. Wavenumbers are with the slab held still, so by the reduced mass the stretch of a bond to one of its atoms is too low, by up to about half where that atom is much the lighter. The layer is held still too, so the stretch of a heavy atom's bond to one of its light atoms can be several times too low. The layer serves as the surface. Its atoms stay near their places in the lowest arrangement found in which all touch the slab, and none of the slab's moves by over about 1.8 Å. Each energy is taken against that layer alone. Whatever the equation names is added to the whole layer. Whether such a layer would form, or last at a process's temperature, isn't tested here.", "the_layer_alone_in_rev-vdW-DF2": {"copies_by_their_bonds": {"Al to 2 Al and 2 Ni": 8, "Al to 2 Al": 4}, "contacts_of_bonding_length_between_copies": {"Al–Al": 24}}, "known_errors": ["Against 9 binding energies of H, O and small molecules on Ru, Rh and Ir, derived from measurements, the mean absolute error was 0.33 eV (29% of the mean size) in rev-vdW-DF2, 0.49 (43%) in r²SCAN+rVV10, 0.33 (29%) in optB88-vdW and 0.29 (25%) in RPBE. In rev-vdW-DF2, all of them were too strong. RPBE's error is mostly that of NH₃ and two alkanes, which it binds too weakly or not at all. In rev-vdW-DF2, 7 differences between them of over 0.2 eV (0.61 on average) were 25% off, and 100% had the right sign. So rev-vdW-DF2 missed our pass mark (0.2 eV and 25%, with differences under 50% off and 85% right in sign). Trends between faces are barely tested. No measured case had a halogen, a precursor or a large ligand, or was on Mo or a compound.", "That check is of clean faces. Among spectators only two values were checked, water's binding among O on Ru and CO's barrier to burning among O on Rh (with 0.44 of a layer, against the measured 0.5), and the mean absolute error was 0.18 eV (20% of the mean size) in rev-vdW-DF2, 0.33 (37%) in r²SCAN+rVV10, 0.18 (21%) in optB88-vdW and 0.27 (30%) in RPBE. These are too few for a pass.", "A lower arrangement may exist. A fragment that is no step's reactant has seldom had such a start.", "Of 161 random states and tops on covered faces, a search twice as long from another seed found one lower by over 0.1 eV for 29 (18%), by 1.12 eV at most, and only a higher one for 25. It found one for 1 of the 2 that had none.", "In 14 random cases with no spin in the narrower cells, VASP's r²SCAN+rVV10 gave the saddles' heights over their two ends within 0.008 eV of this program's on average (1.0% of their mean size), and 0.04 eV at worst."], "search": "The learned potential PET-MAD relaxed 32 starts, and then 16 changes to the lowest. Another learned potential relaxed the lowest again, with more starts. DFT relaxed 2 of the proposed structures.", "reaction": "CH3(g) → CH3*", "its_energy_eV": {"covered": {"rev-vdW-DF2": -2.32, "r²SCAN+rVV10": -2.13, "optB88-vdW": -2.34, "RPBE": -2.12, "range": "0.22 eV, 10% of their mean size (0.21 eV without RPBE)", "signs": "agree"}, "clean": {"rev-vdW-DF2": -1.69, "r²SCAN+rVV10": -1.69, "optB88-vdW": -1.59, "RPBE": -1.12}}, "rise_from_the_clean_face_eV": {"rev-vdW-DF2": -0.64, "r²SCAN+rVV10": -0.44, "optB88-vdW": -0.75, "RPBE": -1.0, "range": "0.56 eV, 79% of their mean size (0.31 eV without RPBE)", "signs": "agree"}, "in_rev-vdW-DF2": {"bonded": "C to 1 Al", "bonded_on_the_clean_face": "C to 1 Al and 2 Ni", "bonds_to_the_slab_Å": {"C1–Al(l)": [1.97]}, "own_bonds_Å": {"C1–H2": 1.1, "C1–H3": 1.1, "C1–H4": 1.1}, "bader_charge_e": -0.7, "bader_charges_e": {"C1": -0.71, "H2": 0.0, "H3": 0.0, "H4": 0.0}, "work_function_eV": {"the_layer_alone": 4.4, "with_it": 4.56}, "structure_Å": "C1 0.00 0.00 5.46; H2 -0.98 -0.30 5.86; H3 0.76 -0.70 5.86; H4 0.23 1.01 5.85; Al(l) -0.01 -0.01 3.49"}, "notes_on_the_results": {"doubts": ["CH3* moves an atom of the slab or the layer by 0.93 Å, so it doesn't simply lie on the face as that was cut."]}, "run_times": ["a search for a fragment's layers with the learned potential PET-MAD (84 atoms): 852 s on 16 vCPUs (AMD EPYC).", "anneals by molecular dynamics, and relaxations with a learned potential, and not DFT (76 atoms): 113 s on one shared H100.", "relaxations with a learned potential, and not DFT, 2 runs (76 to 80 atoms): 1 to 10 s each on one shared H100.", "rev-vdW-DF2 relaxation of a slab in our DFT code, 7 runs (76 to 80 atoms): 21 to 107 s each on 16 vCPUs (AMD EPYC).", "rev-vdW-DF2 single point on a slab in our DFT code, with a search for lower electronic states, 4 runs (76 to 80 atoms): 26 to 179 s each on 16 vCPUs (AMD EPYC).", "a search for a fragment's poses with the learned potential PET-MAD (80 atoms): 99 s on 16 vCPUs (Intel Xeon).", "r²SCAN+rVV10 single point on a slab in our DFT code, with a search for lower electronic states, 2 runs (76 to 80 atoms): 98 to 136 s each on 16 vCPUs (AMD EPYC, Intel Xeon).", "optB88-vdW single point on a slab in our DFT code, with a search for lower electronic states, 2 runs (76 to 80 atoms): 37 to 43 s each on 16 vCPUs (AMD EPYC, Intel Xeon).", "RPBE single point on a slab in our DFT code, with a search for lower electronic states, 2 runs (76 to 80 atoms): 23 to 65 s each on 16 vCPUs (AMD EPYC).", "rev-vdW-DF2 force constants of an adsorbate by finite differences in our DFT code (80 atoms): 331 s on 16 vCPUs (Intel Xeon)."]}